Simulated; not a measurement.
{"formula": "KZn4AsP2", "space_group": "R-3m", "property": "lattice thermal conductivity", "of": {"temperature_K": 600}, "method": {"name": "the phonons' Boltzmann equation with three-phonon, four-phonon and isotope scattering, and wave-like tunnelling between branches, on forces from r²SCAN", "program": "The DFT code, phono3py 4.13 and FourPhonon 1.3, with our own scripts for the force constants", "known_error": "In our tests near 300 K, some in PBEsol, crystals that were too anharmonic for this method or had imaginary modes came out at 0.3 to 4 times the measured value."}, "notes": ["The crystal is taken as perfectly ordered, and any mixing of its elements on one kind of site, as in a solid solution, would usually lower the conductivity, and greatly if their masses differ widely.", "An element's sites are numbered in the order in which the structure lists them.", "Wavevectors q are in the reciprocal axes of the conventional cell."], "caution": "Some of these results are doubtful; see the notes after them.", "values": {"conductivity_W_per_m_K": null}, "structure": {"cell": {"a": 4.054, "c": 34.715}, "sites": [["K", "3a", 0, 0, 0], ["Zn", "6c", 0, 0, 0.1982], ["Zn", "6c", 0, 0, 0.4114], ["As", "3b", 0, 0, 0.5], ["P", "6c", 0, 0, 0.266]], "relaxed_in": "r²SCAN", "starting_structure": "a calculated one from the Open Quantum Materials Database"}, "ground_state": {"method": "r²SCAN", "program": "dft", "energy_above_hull_meV_per_atom": 10, "magnetic_order": "none"}, "notes_on_the_results": {"notes": ["The conductivity isn't settled, since in displacements as large as thermal motion's at 600 K the cubic forces are 35.6% of the harmonic ones, and we trust force constants of the lattice at rest only up to 30%. The fitted force constants give no imaginary phonon.", "Its phonons' widths are on average 13.9% of their frequencies, where we trust this perturbation theory only up to 8%. Without four-phonon scattering, whose calculated rates are unsure once they are so high, the mean width would be 7.8%. The solution itself came to 0.83 W/(m K), as a mean over directions. That and the figures below may be far off, and count as no values. In our tests, crystals that were too anharmonic mostly came out at 0.4 to 0.9 times their measured conductivities, but CuI at 4 times. The force constants were fitted to the forces in 108 randomly displaced supercells, with Born charges found by perturbation theory with r²SCAN.", "By direction, the solution came to 1.04 W/(m K) in the plane of a and b, and 0.41 along c.", "The heat capacity is 1.98 MJ/(m³ K). In displacements as large as classical thermal motion's, the cubic forces are 36% of the harmonic ones. The strongest bonds set that figure, which says little of a loosely held atom. Over all the modes, most of which carry little heat, the phonons' widths are on average 13.9% of their frequencies, and would be 7.8% without four-phonon scattering. Four-phonon collisions make 37% of the scattering of those that carry the heat.", "Half of the heat is carried by phonons below 63 cm⁻¹, and nine tenths below 150, in a spectrum that reaches 349 and whose widest gap runs from 206 to 284. Half is carried by free paths of over 2.4 nm, in modes that hold 2.4% of the heat capacity. Half is carried by phonons that are faster than 2.2 km/s, and half by those that live longer than 1.1 ps. These medians follow whichever modes still carry the heat, so more scattering can raise them. Those figures are of the mean over directions. In the worst one, half of the heat is carried by modes that hold 0.08% of the heat capacity, and the carriers' velocities have a median component that way of 1.7 km/s, and their lifetimes a median of 7.1 ps. In the best, those are 1.8%, 1.7 km/s and 1.0 ps.", "By frequency, in steps of 20 cm⁻¹ from zero, the shares of the heat are 8, 26, 13, 17, 15, 6, 4, 3, 3 and 1%, with 4% above 200. By branch, counted from the lowest at each wavevector, the first 6 carry 14, 19, 15, 5, 7 and 3%, and the other 18 together 36%.", "These are the 8 modes with the largest shares of the heat on this mesh of 1,521 wavevectors, each with its number of equivalent wavevectors, its frequency, speed and lifetime, and their joint share: branch 2 at q = (1/13, 0, 0), ×6, 21 cm⁻¹, 2.7 km/s, 13 ps, 3.7%; branch 2 at q = (1/13, 0, 1/3), ×6, 22 cm⁻¹, 2.5 km/s, 17 ps, 3.4%; branch 1 at q = (1/13, 0, 0), ×6, 17 cm⁻¹, 2.4 km/s, 9.9 ps, 2.2%; branch 2 at q = (0, 1/13, 1/3), ×6, 23 cm⁻¹, 2.6 km/s, 8.8 ps, 2.0%; branch 1 at q = (0, 1/13, 1/3), ×6, 21 cm⁻¹, 2.6 km/s, 7.1 ps, 1.6%; branch 1 at q = (1/13, 0, 1/3), ×6, 19 cm⁻¹, 2.4 km/s, 8.4 ps, 1.5%; branch 3 at q = (0, 1/13, 1/3), ×6, 37 cm⁻¹, 4.0 km/s, 2.6 ps, 1.4%; branch 1 at q = (1/13, 1/13, 1/3), ×12, 30 cm⁻¹, 2.2 km/s, 5.8 ps, 1.3%. The modes nearest Γ also stand for the longer waves that the mesh misses, so their shares, and those of the lowest frequencies, depend on the mesh. The four-phonon rates are sampled at random, so the lifetime and share of a mode that is scattered mostly that way can be far off.", "It would be 59% higher without four-phonon scattering, the same with one isotope of each element, and the same by relaxation times, which treat every collision as resisting the flow. Tunnelling between modes gives 33% of it, or 0.27 W/(m K), which is left out of the shares of the heat above. Our own correction for the longest sound waves, which phono3py's mesh samples poorly, gives 5% of the conductivity. In grains of 100 nm, whose walls scatter every phonon, it is 0.78 W/(m K), or 94% as much. That includes 0.27 W/(m K) of tunnelling, which was calculated again with the walls' scattering added to the modes' widths. Of the heat in those grains, tunnelling aside, half is carried below 67 cm⁻¹ and nine tenths below 154, and the lowest three branches carry 45%. With tunnelling, the conductivity within such a grain is 0.98 W/(m K) along a, 0.98 along b and 0.37 along c. Tunnelling isn't calculated again for the mean values without four-phonon scattering and with one isotope of each element, but is held at 0.27 W/(m K).", "By the fitted force constants, the lowest optical mode at Γ is 44 cm⁻¹, moving the atoms mostly perpendicular to c, with 67% of its kinetic energy on Zn (43% on Zn1 and 25% on Zn2), 12% on P and 11% on As; and the lowest mode of the waves that double the cell, at q = (0, 0, 3/2), is 25 cm⁻¹, moving the atoms mostly perpendicular to c, with 69% of its kinetic energy on Zn (58% on Zn1 and 11% on Zn2) and 27% on As. Under 40 cm⁻¹ the fit can be off by tens of cm⁻¹, and can hide a weak instability. A mode can be low because its atoms are heavy, so these shares needn't show which atom is held most loosely.", "At 600 K its phonons are strongly damped. Heat then also shifts their frequencies, which is left out, and can change the value by a third or more.", "A separate calculation of its harmonic spectrum, by frozen waves, found no imaginary mode at its own wavevectors.", "The remaining notes are on the crystal's structure and ground state.", "The crystal lies 10 meV per atom above another structure of this formula, one from our own calculations in space group Cmcm.", "At its size, the gap in r²SCAN is typically 20 to 40% too narrow, by our tests, and can be under half the real one."]}, "run_times": {"this_property": ["Drawing of randomly displaced supercells: 1 s on 4 vCPUs (AMD EPYC).", "r²SCAN single point, 80 runs: from 10 s (32 atoms, 2×2×2 k-mesh) to 59 s (40 atoms, 8 k-points) on 4 vCPUs, summing to 44 min.", "r²SCAN single point, 32 runs: from 6 s (32 atoms, 16 k-points) to 20 s (40 atoms, 12 k-points) on 16 vCPUs, summing to 4.8 min.", "r²SCAN DFPT permittivity and Born charges with their ground state (8 atoms, 169 k-points, 675-point k-mesh for the density and further k-points of its own for the field's response): 63 s on 16 vCPUs (AMD EPYC).", "phono3py and FourPhonon, phonon Boltzmann transport with three-phonon scattering and randomly sampled four-phonon processes, after a fit of force constants to given forces (8 atoms, 1,521 three-phonon q-points): 3.6 min on 16 vCPUs (Intel Xeon).", "Together these used 5.4 vCPU-hours."]}}